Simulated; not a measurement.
{"step": "SiH3F* → SiH2F* + H*", "face": "MnP-type RhSi(011)", "about": "Part of a network of reactions for the thermal atomic layer deposition of RhSi on itself. The slab was cut from the crystal at rev-vdW-DF2's lattice (a = 5.570, b = 3.107, c = 6.393 Å), and is 7.0 Å thick, with its lowest 50% of atoms held and Si outermost. In rev-vdW-DF2 it had the lowest surface energy of 38 endings of 9 low-index faces that aren't polar, each in its smallest cell, at chemical potentials midway between those of the film's equilibria with its two neighbouring solids. In rev-vdW-DF2's tests of this slab with Cl, CO and an adatom, a finer k-mesh than the energies' moved an energy of adsorption by up to 0.02 eV (1.2%), and more held layers by 0.05 eV (3.8%), where the percentages are of those energies' mean size. The film is taken to be this form of the crystal, though it may grow in another, or be amorphous.", "method": "Plane-wave PAW DFT in our DFT code. rev-vdW-DF2 made the structures and vibrations, from starts that learned potentials proposed, and r²SCAN+rVV10, optB88-vdW and RPBE are single points on those structures. optB88-vdW is close kin to rev-vdW-DF2, so their agreement shows little, and RPBE has no dispersion, so it binds large fragments too weakly. A star marks what is adsorbed. Each fragment is alone in its cell on a clean face, where a film that grows is crowded and rough. Energies are electronic, with no zero-point energy unless they say so. The slab is Rh48Si48, with its lowest 48 atoms held, in a cell of 1.58 nm² by 25 Å, with a dipole correction. Its k-mesh is 2×2 shifted for structures and 2×2 shifted for energies, which are extrapolated from a Gaussian smearing of 0.2 eV. Each energy had a search for lower electronic states. rev-vdW-DF2's also tested for a magnet, and the other methods have spin only where it found one. Wavenumbers are with the slab held still, so by the reduced mass the stretch of a bond to one of its atoms is too low, by up to about half where that atom is much the lighter. Reactants and products are each at their lowest found, and apart, from runs that aren't among those timed here. For a metal complex that any cycle doses, a whole silane, H2, O2, O3 and N2O, that is only among the forms in which it lands from the gas. Free molecules and solids were relaxed in rev-vdW-DF2 too, in cells and meshes of their own, and each method has one cutoff for them and the slab. Atoms count as bonded within 1.22 times the sum of their covalent radii plus 0.1 Å, and hollows of different stacking aren't told apart.", "search": "The learned potential PET-MAD began 18 scans and 40 guesses with the bonds half made, and refined the lowest, which it also tried at 24 other places. Another learned potential climbed from 32 copies of the lowest tops. DFT tried 3 of the lowest paths, and a lower one may exist. Moves between sites and conformers are taken to be faster than the step. One calculator jumped between all these structures, which is the likely cause of any warning on its trajectory's energy.", "known_errors": ["Against 15 barriers of small molecules on Ru, Rh, Ir and NiAl, derived from measurements (three are those of functionals that match molecular beams, one of them RPBE), the mean absolute error was 0.41 eV (46% of the mean size) in rev-vdW-DF2, 0.50 (55%) in r²SCAN+rVV10, 0.35 (39%) in optB88-vdW and 0.16 (18%) in RPBE. On average rev-vdW-DF2 put the 7 from the gas 0.56 eV (77%) too low, the 5 splittings on the surface 0.29 eV (31%) too low and the 3 recombinations 0.28 eV (22%) too high. In rev-vdW-DF2, 29 differences between them of over 0.2 eV (0.87 on average) were 58% off, and 86% had the right sign. So rev-vdW-DF2 missed our pass mark (0.2 eV and 25%, with differences under 50% off and 85% right in sign). RPBE met it. Trends between faces are barely tested. No measured case had a halogen, a precursor or a large ligand, or was on Mo or a silicide.", "A random 162 steps were searched again on PET-MAD alone, about three times as hard and from another seed. In rev-vdW-DF2 its top was over 0.1 eV lower (about 14% of a typical barrier) in 24, and that much higher in 11. Only 10 of the lower ones were converged saddles that lead to the products, and those were at most 0.5 eV lower.", "As a test of the program alone, VASP made r²SCAN+rVV10 single points on the same structures for 1099 steps of smaller fragments without spin. Its barriers differed from our DFT code's by a mean 0.004 eV (0.6% of their mean size), and by at most 0.03."], "outcome": "In DFT a rough band between a minimum of the reactants and one of the products showed no saddle above both, so the top is the highest minimum on it.", "top_above_the_reactants_eV": {"rev-vdW-DF2": 0.29, "r²SCAN+rVV10": 0.43, "optB88-vdW": 0.21, "RPBE": 0.23, "range": "0.22 eV, 76% of their mean size (0.22 eV without RPBE)"}, "top_above_the_free_molecule_eV": {"rev-vdW-DF2": -0.38, "r²SCAN+rVV10": -0.45, "optB88-vdW": -0.37, "RPBE": 0.11, "range": "0.56 eV, 171% of their mean size (0.08 eV without RPBE)", "signs": "differ, but only by RPBE's"}, "reaction_energy_eV": {"rev-vdW-DF2": -0.84, "r²SCAN+rVV10": -0.85, "optB88-vdW": -0.86, "RPBE": -0.77, "range": "0.09 eV, 11% of their mean size (0.02 eV without RPBE)", "signs": "agree"}, "rates": {"about": "By transition-state theory, at kT/h over the highest in free energy of the top and the two sides, with no tunnelling, diffusion or count of equivalent paths. Where two fragments meet, a constant is per site, and is to be multiplied by both coverages. The adsorbate's atoms vibrate harmonically on a rigid slab, with imaginary modes and those under 50 cm⁻¹ raised to that, which understates the entropy of what is loosely bound.", "°C": [200, 300, 400], "forward": {"rev-vdW-DF2_zero_point_change_to_the_top_eV": 0.02, "rev-vdW-DF2_prefactor_over_the_top_at_300_°C_per_s": "2.8e+14", "log10_rate_constant_per_s": {"rev-vdW-DF2": [11.0, 11.7, 12.2], "r²SCAN+rVV10": [9.5, 10.5, 11.2], "optB88-vdW": [11.9, 12.4, 12.8], "RPBE": [11.7, 12.3, 12.7], "range": [2.4, 1.9, 1.6], "range_without_RPBE": [2.4, 1.9, 1.6]}}, "backward": {"rev-vdW-DF2_zero_point_change_to_the_top_eV": 0.02, "rev-vdW-DF2_prefactor_over_the_top_at_300_°C_per_s": "2.6e+14", "log10_rate_constant_per_s": {"rev-vdW-DF2": [2.0, 4.3, 5.9], "r²SCAN+rVV10": [0.4, 2.9, 4.7], "optB88-vdW": [2.7, 4.8, 6.3], "RPBE": [3.4, 5.4, 6.9], "range": [3.0, 2.5, 2.2], "range_without_RPBE": [2.3, 1.9, 1.6]}}, "from_the_gas": {"about": "Of an ideal gas that is trapped at every collision, and then either leaves or takes this step, on 15 sites a nm².", "collisions_per_site_and_s_at_10_Pa": [11000.0, 10000.0, 9600.0], "log10_chance_per_collision": {"rev-vdW-DF2": [0.0, -0.1, -0.1], "r²SCAN+rVV10": [0.0, 0.0, 0.0], "optB88-vdW": [0.0, -0.1, -0.1], "RPBE": [-3.9, -3.4, -3.1], "range": [3.9, 3.4, 3.1], "range_without_RPBE": [0.0, 0.1, 0.1]}}}, "in_rev-vdW-DF2": {"apart": {"SiH3F*": "Si to 1 Rh and 1 Si; H to 1 Si; H to 1 Rh", "SiH2F*": "Si to 2 Rh; H to 1 Rh", "H*": "H to 1 Si"}, "along_the_path": {"before": {"eV_against_the_top_on_the_structures_mesh": 0.0, "parting_Si2–H5_Å": 1.57, "bonded": "Si to 1 Rh; H to 1 Rh"}, "top": {"eV_against_the_top_on_the_structures_mesh": 0.0, "parting_Si2–H5_Å": 1.57, "bonded": "Si to 1 Rh; H to 1 Rh"}, "after": {"eV_against_the_top_on_the_structures_mesh": -0.46, "parting_Si2–H5_Å": 2.48, "bonded": "Si to 1 Rh and 1 Si; H to 1 Si; H to 2 Rh"}}, "at_the_top": {"bonds_to_the_slab_Å": {"Si2–Rh(s)": [2.79], "H5–Rh(s)": [1.8]}, "own_bonds_Å": {"F1–Si2": 1.62, "Si2–H3": 1.49, "Si2–H4": 1.5, "Si2–H5": 1.57}, "bader_charge_e": -0.01, "bader_charges_e": {"F1": -0.85, "Si2": 2.73, "H3": -0.66, "H4": -0.66, "H5": -0.57}, "work_function_eV": {"clean": 4.84, "with_it": 4.94}, "d_band_centre_of_the_bonded_atoms_when_clean_eV": -2.07, "largest_move_of_a_slab_atom_Å": 0.17, "wavenumbers_cm-1": "25 32 47 76 222 285 639 738 811 833 889 1281 1625 2113 2165", "structure_Å": "F1 0.00 0.00 3.54; Si2 -0.76 0.89 2.42; H3 -2.20 0.90 2.77; H4 -0.15 2.25 2.50; H5 -0.38 -0.01 1.18; Rh(s) -0.89 0.75 -0.37"}}, "run_times": ["a search for a fragment's poses with the learned potential PET-MAD (101 atoms): 183 s on 16 vCPUs (AMD EPYC).", "a search for a step's saddles with the learned potential PET-MAD (101 atoms): 2,813 s on 16 vCPUs (Intel Xeon).", "rev-vdW-DF2 search for a saddle and its ends in our DFT code, with the learned potential PET-MAD choosing the steps (101 atoms): 2,415 s on 16 vCPUs (Intel Xeon).", "rev-vdW-DF2 relaxation of a slab in our DFT code (96 atoms): 34 s on 16 vCPUs (AMD EPYC).", "rev-vdW-DF2 single point on a slab in our DFT code, with a search for lower electronic states, 3 runs (96 to 101 atoms): 30 to 279 s each on 16 vCPUs (AMD EPYC).", "r²SCAN+rVV10 single point on a slab in our DFT code, with a search for lower electronic states, 2 runs (96 to 101 atoms): 125 to 138 s each on 16 vCPUs (AMD EPYC).", "optB88-vdW single point on a slab in our DFT code, with a search for lower electronic states, 2 runs (96 to 101 atoms): 26 to 41 s each on 16 vCPUs (AMD EPYC).", "RPBE single point on a slab in our DFT code, with a search for lower electronic states, 2 runs (96 to 101 atoms): 19 to 25 s each on 16 vCPUs (AMD EPYC).", "searches for saddles and their ends with a learned potential, and not DFT (101 atoms): 24 s on one shared H100.", "rev-vdW-DF2 force constants of an adsorbate by finite differences in our DFT code (101 atoms): 487 s on 16 vCPUs (AMD EPYC)."]}